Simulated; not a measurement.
{"material": "KNbO₃/K₀.₅Na₀.₅TaO₃ on BaHf₀.₂₅Ti₀.₇₅O₃(001)", "family": "junctions of perovskite oxides", "design": {"substrate": "BaHf0.25Ti0.75O3", "face": "001", "first": "KNbO3", "second": "K0.5Na0.5TaO3"}, "junction": "KNbO₃/K₀.₅Na₀.₅TaO₃ on BaHf₀.₂₅Ti₀.₇₅O₃(001)", "structure": "perovskite", "substrate": "BaHf₀.₂₅Ti₀.₇₅O₃", "face": "(001)", "method": {"program": "dft", "version": "0.2.0 for most permittivities and relaxations of superlattices", "settings": "PAW at 520 eV. Each layer is relaxed in r²SCAN as a strained bulk crystal. Its band edges are those of a dielectric-dependent hybrid, which is PBE0 with its share of exact exchange set once to the inverse of the layer's electronic permittivity in r²SCAN. r²SCAN adds the shifts from a finer k-mesh and from spin–orbit coupling. The potentials at the atoms of an r²SCAN superlattice line up the two layers, whose middles are held while the interfaces relax, and the barriers are the mean of its two interfaces'."}, "check_against_measurements": {"summary": "The barrier for holes was compared with five measured junctions (Schafranek et al., 2011; Treske et al., 2015; Baniecki et al., 2017; Kim et al., 2019; Hoffmann et al., 2026), which are too few for a verdict. Two of the five are photoemission values that their authors think 0.3 and 0.4 eV too small, and two more junctions were left out since laboratories disagree. Its mean error was 0.58 eV in a value, more than the measured values' mean size of 0.34 eV, and 0.43 eV in a change between two junctions, which beats predicting no change (0.73 eV) only through one of the five. Two barriers calculated as 1.1 eV were measured as 0.16 and 0.30 eV, and one calculated as −0.54 eV as 0.15 eV. HSE06, which hadn't been chosen beforehand, did better on the same five, with 0.37 eV in a value and 0.16 eV in a change. The barrier for electrons did worse than predicting no change, with a mean error of 1.2 eV on six junctions, whose values were derived from valence offsets and gaps, or from tunnelling fits that their authors call underestimates (Kim et al., 2017 and 2019; Cho et al., 2021). Alloys and the gaps are unchecked.", "properties": {"barrier for holes": {"bar": "missed, with too few cases, an error in a change of 0.43 eV, against a bar of 0.35 and 0.73 for predicting no change, and an error in a value of 0.58 eV, against a bar of 0.17", "least_change_taken_as_resolved": "0.75 eV"}}, "failed": {"barrier for electrons": "an error in a change of 0.83 eV, against a bar of 0.13 and 0.27 for predicting no change"}}, "warnings": "An alloy is one small ordered cell, the interfaces are undoped, and the atoms don't vibrate. Whether a layer could be grown, or would relax its strain, separate or take another structure, is untested. Each bulk layer keeps a centre of inversion, so a ferroelectric is calculated unpolarised. The superlattice's free planes can polarise. In five junctions with a titanate, barring their moves in the plane changed the r²SCAN line-up by up to 0.05 eV. Relaxed in the DFT code's r²SCAN, eleven alloys' lattice constants lay from 0.1% below to 0.8% above the interpolated ones, so an alloy's strains can be out by that much. Two B cations in equal amounts are in rock-salt order, whose gap may be far from a random alloy's. The layers share an AO plane at one interface and a BO₂ plane at the other, and the barriers are the mean of the two. Those planes leave no charge even where the cations' valences differ, so any electron gas is left out.", "definitions": "The barrier for electrons is the second layer's conduction edge less the first's, and that for holes is the first's valence edge less the second's. Of the four methods, the last is the result, and the only one that the check against measurements speaks of. The substrate only sets the lattice in the plane. Strain is positive under tension, against a lattice that in an alloy is interpolated linearly between calculated ones.", "barriers_from_the_first_layer_into_the_second_eV": {"r²SCAN": {"electrons": 0.7, "holes": -0.001}, "HSE06": {"electrons": 0.789, "holes": -0.016}, "dielectric-dependent hybrid": {"electrons": 0.858, "holes": 0.176}, "that hybrid with spin–orbit coupling": {"electrons": 0.752, "holes": 0.182}}, "calculated_alignment": "straddling (type I)", "layers": [{"material": "KNbO₃", "is_an_ordered_model_of_an_alloy": false, "strains_along_the_cell_vectors_in_the_plane_percent": [1.08, 1.08], "principal_strains_in_the_plane_percent": [1.08, 1.08], "strain_along_the_growth_percent": -0.4, "mean_bonds_A": {"Nb–O": 2.01}, "mean_B_O_B_angles_degrees": {"in the plane": 180.0, "across the plane": 180.0}, "electronic_permittivity_r2scan": 5.79, "share_of_exact_exchange": 0.173, "orbitals_of_the_edges_r2scan": {"valence": {"O 2p": 1.0}, "conduction": {"Nb 4d": 1.0}}, "gap_eV": {"r²SCAN": 1.879, "HSE06": 2.752, "dielectric-dependent hybrid": 2.854, "that hybrid with spin–orbit coupling": 2.815}, "structure_before_relaxing_A": {"symbols": ["O", "O", "O", "O", "O", "O", "O", "O", "O", "O", "O", "O", "Nb", "Nb", "Nb", "Nb", "K", "K", "K", "K"], "cell": [[5.713, 0.0, 0.0], [0.0, 5.713, 0.0], [0.0, 0.0, 7.94069]], "positions": [[1.285425, 1.571075, -0.198545], [4.141925, 1.285425, 0.198545], [1.571075, 4.427575, -0.198545], [4.427575, 4.141925, 0.198545], [0.285609, 0.0, 1.985172], [2.570891, 2.8565, 1.985172], [1.285425, 1.571075, 4.16889], [4.141925, 1.285425, 3.771799], [1.571075, 4.427575, 4.16889], [4.427575, 4.141925, 3.771799], [-0.285609, 0.0, 5.955517], [3.142109, 2.8565, 5.955517], [0.0, 0.0, 0.0], [2.8565, 2.8565, 0.0], [0.0, 0.0, 3.970345], [2.8565, 2.8565, 3.970345], [2.8565, 0.0, 1.985172], [0.0, 2.8565, 1.985172], [2.8565, 0.0, 5.955517], [0.0, 2.8565, 5.955517]]}, "structure_after_relaxing_A": {"symbols": ["O", "O", "O", "O", "O", "O", "O", "O", "O", "O", "O", "O", "Nb", "Nb", "Nb", "Nb", "K", "K", "K", "K"], "cell": [[5.713, 0.0, 0.0], [0.0, 5.713, 0.0], [0.0, 0.0, 7.960255]], "positions": [[1.428244, 1.428258, 7.959969], [4.284744, 1.428242, 0.000286], [1.428256, 4.284758, 7.959969], [4.284756, 4.284742, 0.000286], [0.000416, -5e-06, 1.990064], [2.856084, 2.856495, 1.990064], [1.428244, 1.428258, 3.980414], [4.284744, 1.428242, 3.979841], [1.428256, 4.284758, 3.980414], [4.284756, 4.284742, 3.979841], [5.712584, 5e-06, 5.970191], [2.856916, 2.856505, 5.970191], [0.0, 0.0, 0.0], [2.8565, 2.8565, 0.0], [0.0, 0.0, 3.980127], [2.8565, 2.8565, 3.980127], [2.856504, 6e-06, 1.990064], [-4e-06, 2.856506, 1.990064], [2.856496, -6e-06, 5.970191], [4e-06, 2.856494, 5.970191]]}}, {"material": "K₀.₅Na₀.₅TaO₃", "is_an_ordered_model_of_an_alloy": true, "strains_along_the_cell_vectors_in_the_plane_percent": [2.62, 2.62], "principal_strains_in_the_plane_percent": [2.62, 2.62], "strain_along_the_growth_percent": 0.18, "mean_bonds_A": {"Ta–O": 2.004}, "mean_B_O_B_angles_degrees": {"in the plane": 179.0, "across the plane": 179.8}, "electronic_permittivity_r2scan": 4.84, "share_of_exact_exchange": 0.206, "orbitals_of_the_edges_r2scan": {"valence": {"O 2p": 1.0}, "conduction": {"Ta 5d": 0.999}}, "gap_eV": {"r²SCAN": 2.579, "HSE06": 3.525, "dielectric-dependent hybrid": 3.887, "that hybrid with spin–orbit coupling": 3.75}, "structure_before_relaxing_A": {"symbols": ["O", "O", "O", "O", "O", "O", "O", "O", "O", "O", "O", "O", "Ta", "Ta", "Ta", "Ta", "K", "Na", "K", "Na"], "cell": [[5.713, 0.0, 0.0], [0.0, 5.713, 0.0], [0.0, 0.0, 7.751655]], "positions": [[1.285425, 1.571075, -0.19379], [4.141925, 1.285425, 0.19379], [1.571075, 4.427575, -0.19379], [4.427575, 4.141925, 0.19379], [0.285653, 0.0, 1.937914], [2.570847, 2.8565, 1.937914], [1.285425, 1.571075, 4.069617], [4.141925, 1.285425, 3.682038], [1.571075, 4.427575, 4.069617], [4.427575, 4.141925, 3.682038], [-0.285653, 0.0, 5.813741], [3.142153, 2.8565, 5.813741], [0.0, 0.0, 0.0], [2.8565, 2.8565, 0.0], [0.0, 0.0, 3.875828], [2.8565, 2.8565, 3.875828], [2.8565, 0.0, 1.937914], [0.0, 2.8565, 1.937914], [2.8565, 0.0, 5.813741], [0.0, 2.8565, 5.813741]]}, "structure_after_relaxing_A": {"symbols": ["O", "O", "O", "O", "O", "O", "O", "O", "O", "O", "O", "O", "Ta", "Ta", "Ta", "Ta", "K", "Na", "K", "Na"], "cell": [[5.713, 0.0, 0.0], [0.0, 5.713, 0.0], [0.0, 0.0, 7.886997]], "positions": [[1.416245, 1.440238, 7.884927], [4.296849, 1.440415, 0.001779], [1.416151, 4.272585, 7.885218], [4.296755, 4.272762, 0.002069], [0.002595, -0.000134, 1.971749], [2.852949, 2.856391, 1.971749], [1.416245, 1.440238, 3.945568], [4.296849, 1.440415, 3.94172], [1.416151, 4.272585, 3.945277], [4.296755, 4.272762, 3.941429], [5.710405, 0.000134, 5.915247], [2.860051, 2.856609, 5.915247], [0.0, 0.0, 0.0], [2.8565, 2.8565, 0.0], [0.0, 0.0, 3.943498], [2.8565, 2.8565, 3.943498], [2.85645, 2.7e-05, 1.971749], [0.001252, 2.858181, 1.971749], [2.85655, -2.7e-05, 5.915247], [-0.001252, 2.854819, 5.915247]]}}], "superlattice": {"thicknesses_A": {"K₀.₅Na₀.₅TaO₃": 21.7, "KNbO₃": 25.9}, "atoms_held": [1, 3, 6, 8, 11, 14, 17, 20, 23, 26, 29, 31, 34, 36, 39, 42, 45, 48, 51, 53, 56, 59, 63, 66, 70, 73, 76, 79, 82, 85, 89, 92, 95, 98, 102, 105, 108, 111, 115, 118], "structure_before_relaxing_A": {"symbols": ["O", "O", "O", "O", "O", "O", "O", "O", "O", "O", "O", "O", "O", "O", "O", "O", "O", "O", "O", "O", "O", "O", "O", "O", "O", "O", "O", "O", "O", "O", "O", "O", "O", "Ta", "Ta", "Ta", "Ta", "Ta", "Ta", "Ta", "Ta", "Ta", "Ta", "Ta", "K", "K", "K", "Na", "Na", "Na", "K", "K", "Na", "Na", "Na", "O", "O", "O", "O", "O", "O", "O", "O", "O", "O", "O", "O", "O", "O", "O", "O", "O", "O", "O", "O", "O", "O", "O", "O", "O", "O", "O", "O", "O", "O", "O", "O", "O", "O", "O", "O", "O", "O", "O", "Nb", "Nb", "Nb", "Nb", "Nb", "Nb", "Nb", "Nb", "Nb", "Nb", "Nb", "Nb", "Nb", "K", "K", "K", "K", "K", "K", "K", "K", "K", "K", "K", "K", "K"], "cell": [[5.713, 0.0, 0.0], [0.0, 5.713, 0.0], [0.0, 0.0, 47.56007]], "positions": [[1.416245, 1.440238, 47.558001], [1.416245, 1.440238, 7.884927], [1.416245, 1.440238, 15.771924], [4.296849, 1.440415, 7.888776], [4.296849, 1.440415, 15.775773], [1.416151, 4.272585, 47.558292], [1.416151, 4.272585, 7.885218], [1.416151, 4.272585, 15.772215], [4.296755, 4.272762, 7.889066], [4.296755, 4.272762, 15.776063], [0.002595, 5.712866, 1.971749], [0.002595, 5.712866, 9.858746], [0.002595, 5.712866, 17.745743], [2.852949, 2.856391, 1.971749], [2.852949, 2.856391, 9.858746], [2.852949, 2.856391, 17.745743], [1.416245, 1.440238, 3.945568], [1.416245, 1.440238, 11.832565], [1.416245, 1.440238, 19.719562], [4.296849, 1.440415, 3.94172], [4.296849, 1.440415, 11.828717], [4.296849, 1.440415, 19.715714], [1.416151, 4.272585, 3.945277], [1.416151, 4.272585, 11.832274], [1.416151, 4.272585, 19.719271], [4.296755, 4.272762, 3.941429], [4.296755, 4.272762, 11.828426], [4.296755, 4.272762, 19.715423], [5.710405, 0.000134, 5.915247], [5.710405, 0.000134, 13.802244], [2.860051, 2.856609, 5.915247], [2.860051, 2.856609, 13.802244], [2.860051, 2.856609, 21.689241], [0.0, 0.0, 0.0], [0.0, 0.0, 7.886997], [0.0, 0.0, 15.773994], [2.8565, 2.8565, 7.886997], [2.8565, 2.8565, 15.773994], [0.0, 0.0, 3.943498], [0.0, 0.0, 11.830495], [0.0, 0.0, 19.717492], [2.8565, 2.8565, 3.943498], [2.8565, 2.8565, 11.830495], [2.8565, 2.8565, 19.717492], [2.85645, 2.7e-05, 1.971749], [2.85645, 2.7e-05, 9.858746], [2.85645, 2.7e-05, 17.745743], [0.001252, 2.858181, 1.971749], [0.001252, 2.858181, 9.858746], [0.001252, 2.858181, 17.745743], [2.85655, 5.712973, 5.915247], [2.85655, 5.712973, 13.802244], [5.711748, 2.854819, 5.915247], [5.711748, 2.854819, 13.802244], [5.711748, 2.854819, 21.689241], [1.428244, 1.428258, 23.67902], [1.428244, 1.428258, 31.639275], [1.428244, 1.428258, 39.59953], [4.284744, 1.428242, 23.679592], [4.284744, 1.428242, 31.639847], [4.284744, 1.428242, 39.600102], [4.284744, 1.428242, 0.000286], [1.428256, 4.284758, 23.67902], [1.428256, 4.284758, 31.639275], [1.428256, 4.284758, 39.59953], [4.284756, 4.284742, 23.679592], [4.284756, 4.284742, 31.639847], [4.284756, 4.284742, 39.600102], [4.284756, 4.284742, 0.000286], [0.000416, 5.712995, 25.66937], [0.000416, 5.712995, 33.629625], [0.000416, 5.712995, 41.58988], [2.856084, 2.856495, 25.66937], [2.856084, 2.856495, 33.629625], [2.856084, 2.856495, 41.58988], [1.428244, 1.428258, 27.65972], [1.428244, 1.428258, 35.619975], [1.428244, 1.428258, 43.58023], [4.284744, 1.428242, 27.659147], [4.284744, 1.428242, 35.619402], [4.284744, 1.428242, 43.579657], [1.428256, 4.284758, 27.65972], [1.428256, 4.284758, 35.619975], [1.428256, 4.284758, 43.58023], [4.284756, 4.284742, 27.659147], [4.284756, 4.284742, 35.619402], [4.284756, 4.284742, 43.579657], [5.712584, 5e-06, 21.689242], [5.712584, 5e-06, 29.649497], [5.712584, 5e-06, 37.609752], [5.712584, 5e-06, 45.570007], [2.856916, 2.856505, 29.649497], [2.856916, 2.856505, 37.609752], [2.856916, 2.856505, 45.570007], [0.0, 0.0, 23.679306], [0.0, 0.0, 31.639561], [0.0, 0.0, 39.599816], [2.8565, 2.8565, 23.679306], [2.8565, 2.8565, 31.639561], [2.8565, 2.8565, 39.599816], [2.8565, 2.8565, 0.0], [0.0, 0.0, 27.659433], [0.0, 0.0, 35.619688], [0.0, 0.0, 43.579943], [2.8565, 2.8565, 27.659433], [2.8565, 2.8565, 35.619688], [2.8565, 2.8565, 43.579943], [2.856504, 6e-06, 25.66937], [2.856504, 6e-06, 33.629625], [2.856504, 6e-06, 41.58988], [5.712996, 2.856506, 25.66937], [5.712996, 2.856506, 33.629625], [5.712996, 2.856506, 41.58988], [2.856496, 5.712994, 21.689242], [2.856496, 5.712994, 29.649497], [2.856496, 5.712994, 37.609752], [2.856496, 5.712994, 45.570007], [4e-06, 2.856494, 29.649497], [4e-06, 2.856494, 37.609752], [4e-06, 2.856494, 45.570007]]}, "structure_after_relaxing_A": {"symbols": ["O", "O", "O", "O", "O", "O", "O", "O", "O", "O", "O", "O", "O", "O", "O", "O", "O", "O", "O", "O", "O", "O", "O", "O", "O", "O", "O", "O", "O", "O", "O", "O", "O", "Ta", "Ta", "Ta", "Ta", "Ta", "Ta", "Ta", "Ta", "Ta", "Ta", "Ta", "K", "K", "K", "Na", "Na", "Na", "K", "K", "Na", "Na", "Na", "O", "O", "O", "O", "O", "O", "O", "O", "O", "O", "O", "O", "O", "O", "O", "O", "O", "O", "O", "O", "O", "O", "O", "O", "O", "O", "O", "O", "O", "O", "O", "O", "O", "O", "O", "O", "O", "O", "O", "Nb", "Nb", "Nb", "Nb", "Nb", "Nb", "Nb", "Nb", "Nb", "Nb", "Nb", "Nb", "Nb", "K", "K", "K", "K", "K", "K", "K", "K", "K", "K", "K", "K", "K"], "cell": [[5.713, 0.0, 0.0], [0.0, 5.713, 0.0], [0.0, 0.0, 47.56007]], "positions": [[1.424795, 1.431617, 47.567388], [1.416245, 1.440238, 7.884927], [1.416182, 1.440187, 15.774272], [4.296849, 1.440415, 7.888776], [4.296807, 1.440061, 15.776958], [1.424934, 4.280868, 47.567161], [1.416151, 4.272585, 7.885218], [1.416235, 4.27248, 15.774348], [4.296755, 4.272762, 7.889066], [4.296818, 4.272561, 15.777013], [0.001896, 5.712422, 1.971818], [0.002595, 5.712866, 9.858746], [0.001655, 5.712501, 17.74863], [2.856016, 2.856137, 1.971568], [2.852949, 2.856391, 9.858746], [2.855128, 2.856111, 17.748638], [1.413993, 1.440689, 3.944505], [1.416245, 1.440238, 11.832565], [1.416432, 1.440297, 19.7227], [4.294876, 1.439798, 3.94255], [4.296849, 1.440415, 11.828717], [4.297555, 1.439786, 19.72135], [1.413915, 4.27125, 3.944514], [1.416151, 4.272585, 11.832274], [1.416976, 4.272193, 19.722714], [4.294917, 4.272198, 3.942511], [4.296755, 4.272762, 11.828426], [4.298214, 4.271521, 19.721278], [5.710383, -0.000265, 5.914768], [5.710405, 0.000134, 13.802244], [2.858121, 2.85633, 5.915524], [2.860051, 2.856609, 13.802244], [2.858177, 2.85616, 21.694685], [0.005837, -0.000241, -0.000352], [0.0, 0.0, 7.886997], [-9.1e-05, -0.000229, 15.775844], [2.8565, 2.8565, 7.886997], [2.856682, 2.856346, 15.775843], [-0.001961, -0.000492, 3.943451], [0.0, 0.0, 11.830495], [0.000771, -0.000518, 19.72258], [2.85496, 2.856005, 3.944196], [2.8565, 2.8565, 11.830495], [2.857143, 2.855954, 19.722589], [2.857881, -0.000406, 1.967872], [2.85645, 2.7e-05, 9.858746], [2.856782, -0.000324, 17.748346], [0.001478, 2.856632, 1.980592], [0.001252, 2.858181, 9.858746], [0.001182, 2.856732, 17.748077], [2.855615, 5.71272, 5.914457], [2.85655, 5.712973, 13.802244], [5.711739, 2.855845, 5.916697], [5.711748, 2.854819, 13.802244], [5.713062, 2.855529, 21.683162], [1.419833, 1.437249, 23.659882], [1.428244, 1.428258, 31.639275], [1.428619, 1.428197, 39.59985], [4.288549, 1.431253, 23.661125], [4.284744, 1.428242, 31.639847], [4.285276, 1.42814, 39.600276], [4.297397, 1.432342, 0.009066], [1.425908, 4.281625, 23.660956], [1.428256, 4.284758, 31.639275], [1.428679, 4.284819, 39.599872], [4.294516, 4.275572, 23.66019], [4.284756, 4.284742, 31.639847], [4.285304, 4.284795, 39.600262], [4.297456, 4.280022, 0.009142], [0.000347, 5.713001, 25.662522], [0.000416, 5.712995, 33.629625], [0.001521, 5.712906, 41.590865], [2.856698, 2.856415, 25.662539], [2.856084, 2.856495, 33.629625], [2.857337, 2.856418, 41.589279], [1.427875, 1.428632, 27.654706], [1.428244, 1.428258, 35.619975], [1.430477, 1.428059, 43.580225], [4.284068, 1.427504, 27.654598], [4.284744, 1.428242, 35.619402], [4.286467, 1.42796, 43.579557], [1.428975, 4.285414, 27.65477], [1.428256, 4.284758, 35.619975], [1.430468, 4.284637, 43.580252], [4.285181, 4.284329, 27.654472], [4.284756, 4.284742, 35.619402], [4.286454, 4.28475, 43.579576], [5.713419, -0.00026, 21.694655], [5.712778, -1.8e-05, 29.64692], [5.712584, 5e-06, 37.609752], [5.715385, -0.000231, 45.57113], [2.856731, 2.85651, 29.646922], [2.856916, 2.856505, 37.609752], [2.860572, 2.856236, 45.569818], [0.000552, -0.000135, 23.670395], [0.0, 0.0, 31.639561], [0.00046, -2.2e-05, 39.600525], [2.857026, 2.856367, 23.670408], [2.8565, 2.8565, 31.639561], [2.856969, 2.856478, 39.600049], [2.86274, 2.856259, -0.000297], [1.4e-05, -2.6e-05, 27.655292], [0.0, 0.0, 35.619688], [0.001958, -0.000155, 43.581352], [2.856539, 2.856464, 27.655297], [2.8565, 2.8565, 35.619688], [2.858588, 2.85635, 43.579637], [2.856636, -3e-06, 25.661213], [2.856504, 6e-06, 33.629625], [2.857666, -8.2e-05, 41.5897], [5.713258, 2.856406, 25.65702], [5.712996, 2.856506, 33.629625], [5.714187, 2.856413, 41.590017], [2.85743, 5.712709, 21.702591], [2.856505, 5.713002, 29.64698], [2.856496, 5.712994, 37.609752], [2.860299, 5.712733, 45.567243], [7e-06, 2.856483, 29.646559], [4e-06, 2.856494, 37.609752], [0.004232, 2.85635, 45.571171]]}}, "run_times": ["r²SCAN relaxation of a strained layer in the DFT code, 4 runs (20 atoms): 22 to 33 s each on 16 vCPUs (AMD EPYC).", "r²SCAN bands and permittivity of a strained layer in the DFT code, 2 runs (20 atoms): 46 to 95 s each on 16 vCPUs (AMD EPYC, Intel Xeon).", "r²SCAN, HSE06, dielectric-dependent hybrid and spin–orbit levels of a strained layer in the DFT code, 2 runs (20 atoms): 91 to 108 s each on 16 vCPUs (AMD EPYC).", "r²SCAN relaxation of the superlattice (120 atoms): 223 s on 16 vCPUs (Intel Xeon)."]}